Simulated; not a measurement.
{"step": "CH3CH2CH2* → CH3CHCH2* + H*", "face": "Mo(111)", "about": "Part of a network of reactions for the thermal atomic layer deposition of Mo on itself. The slab was cut from the crystal at rev-vdW-DF2's lattice (a = 3.149 Å), and is 9.7 Å thick, with its lowest 50% of atoms held. In rev-vdW-DF2 its surface energy is 8% above that of the lowest face that was tried, (110). In rev-vdW-DF2's tests of this slab with Cl, CO and an adatom, a finer k-mesh than the energies' moved an energy of adsorption by up to 0.03 eV (1.5%), a wider cell (where the site was the same) by 0.010 eV (0.6%), and more held layers by 0.06 eV (3.7%), where the percentages are of those energies' mean size.", "method": "Plane-wave PAW DFT in our DFT code. rev-vdW-DF2 made the structures and vibrations, from starts that learned potentials proposed, and r²SCAN+rVV10, optB88-vdW and RPBE are single points on those structures. optB88-vdW is close kin to rev-vdW-DF2, so their agreement shows little, and RPBE has no dispersion, so it binds large fragments too weakly. A star marks what is adsorbed. Each fragment is alone in its cell on a clean face, where a film that grows is crowded and rough. Energies are electronic, with no zero-point energy unless they say so. The slab is Mo84, with its lowest 42 atoms held, in a cell of 1.20 nm² by 27.5 Å, with a dipole correction. Its k-mesh is 2×2 shifted for structures and 3×3 shifted for energies, which are extrapolated from a Gaussian smearing of 0.2 eV. Each energy had a search for lower electronic states. rev-vdW-DF2's also tested for a magnet, and the other methods have spin only where it found one. Wavenumbers are with the slab held still, so by the reduced mass the stretch of a bond to one of its atoms is too low, by up to about half where that atom is much the lighter. Reactants and products are each at their lowest found, and apart, from runs that aren't among those timed here. Atoms count as bonded within 1.22 times the sum of their covalent radii plus 0.1 Å, and hollows of different stacking aren't told apart.", "search": "The learned potential PET-MAD began 18 scans and 40 guesses with the bonds half made, and refined the lowest, which it also tried at 24 other places. Another learned potential climbed from 32 copies of the lowest tops. DFT tried 4 of the lowest paths, and a lower one may exist. Moves between sites and conformers are taken to be faster than the step. One calculator jumped between all these structures, which is the likely cause of any warning on its trajectory's energy.", "known_errors": ["Against 15 barriers of small molecules on Ru, Rh, Ir and NiAl, derived from measurements (three are those of functionals that match molecular beams, one of them RPBE), the mean absolute error was 0.41 eV (46% of the mean size) in rev-vdW-DF2, 0.50 (55%) in r²SCAN+rVV10, 0.35 (39%) in optB88-vdW and 0.16 (18%) in RPBE. On average rev-vdW-DF2 put the 7 from the gas 0.56 eV (77%) too low, the 5 splittings on the surface 0.29 eV (31%) too low and the 3 recombinations 0.28 eV (22%) too high. In rev-vdW-DF2, 29 differences between them of over 0.2 eV (0.87 on average) were 58% off, and 86% had the right sign. So rev-vdW-DF2 missed our pass mark (0.2 eV and 25%, with differences under 50% off and 85% right in sign). RPBE met it. Trends between faces are barely tested. No measured case had a halogen, a precursor or a large ligand, or was on Mo or a silicide.", "A random 162 steps were searched again on PET-MAD alone, about three times as hard and from another seed. In rev-vdW-DF2 its top was over 0.1 eV lower (about 14% of a typical barrier) in 24, and that much higher in 11. Only 10 of the lower ones were converged saddles that lead to the products, and those were at most 0.5 eV lower.", "As a test of the program alone, VASP made r²SCAN+rVV10 single points on the same structures for 1099 steps of smaller fragments without spin. Its barriers differed from our DFT code's by a mean 0.004 eV (0.6% of their mean size), and by at most 0.03."], "outcome": "The top is a saddle that was converged on DFT's forces, with a negative curvature along its mode. DFT relaxations from its two sides gave the structures before and after it. Those could stop at 0.05 eV/Å, so either may be a shelf and no true minimum.", "top_above_the_reactants_eV": {"rev-vdW-DF2": 0.39, "r²SCAN+rVV10": 0.44, "optB88-vdW": 0.44, "RPBE": 0.43, "range": "0.05 eV, 12% of their mean size (0.05 eV without RPBE)"}, "reaction_energy_eV": {"rev-vdW-DF2": -0.4, "r²SCAN+rVV10": -0.45, "optB88-vdW": -0.36, "RPBE": -0.18, "range": "0.27 eV, 78% of their mean size (0.09 eV without RPBE)", "signs": "agree"}, "rates": {"about": "By transition-state theory, at kT/h over the highest in free energy of the top and the two sides, with no tunnelling, diffusion or count of equivalent paths. Where two fragments meet, a constant is per site, and is to be multiplied by both coverages. The adsorbate's atoms vibrate harmonically on a rigid slab, with imaginary modes and those under 50 cm⁻¹ raised to that, which understates the entropy of what is loosely bound.", "°C": [200, 300, 400], "forward": {"rev-vdW-DF2_zero_point_change_to_the_top_eV": -0.13, "rev-vdW-DF2_prefactor_over_the_top_at_300_°C_per_s": "4.2e+12", "log10_rate_constant_per_s": {"rev-vdW-DF2": [9.8, 10.3, 10.7], "r²SCAN+rVV10": [9.2, 9.9, 10.3], "optB88-vdW": [9.2, 9.9, 10.4], "RPBE": [9.3, 10.0, 10.4], "range": [0.6, 0.4, 0.4], "range_without_RPBE": [0.6, 0.4, 0.4]}}, "backward": {"rev-vdW-DF2_zero_point_change_to_the_top_eV": 0.03, "rev-vdW-DF2_prefactor_over_the_top_at_300_°C_per_s": "1.8e+13", "log10_rate_constant_per_s": {"rev-vdW-DF2": [4.5, 6.1, 7.2], "r²SCAN+rVV10": [3.5, 5.2, 6.5], "optB88-vdW": [4.5, 6.0, 7.2], "RPBE": [6.5, 7.7, 8.6], "range": [3.0, 2.5, 2.1], "range_without_RPBE": [1.0, 0.9, 0.7]}}}, "in_rev-vdW-DF2": {"apart": {"CH3CH2CH2*": "C to 1 Mo", "CH3CHCH2*": "C to 2 Mo (×2); H to 1 Mo", "H*": "H to 2 Mo"}, "along_the_path": {"before": {"eV_against_the_top_on_the_structures_mesh": -0.25, "parting_C4–H6_Å": 1.17, "bonded": "C to 2 Mo; C to 1 Mo; H to 1 Mo"}, "top": {"eV_against_the_top_on_the_structures_mesh": 0.0, "parting_C4–H6_Å": 1.57, "bonded": "C to 2 Mo; C to 1 Mo; H to 1 Mo"}, "after": {"eV_against_the_top_on_the_structures_mesh": -0.41, "parting_C4–H6_Å": 2.66, "bonded": "C to 2 Mo; C to 1 Mo; H to 2 Mo"}}, "at_the_top": {"bonds_to_the_slab_Å": {"C1–Mo(s)": [2.26, 2.5], "C4–Mo(s)": [2.31], "H6–Mo(s)": [1.82]}, "own_bonds_Å": {"C1–C4": 1.47, "C4–C7": 1.52}, "bader_charge_e": -0.61, "bader_charges_e": {"C1": -0.36, "C4": -0.12, "C7": 0.03}, "work_function_eV": {"clean": 4.27, "with_it": 3.89}, "d_band_centre_of_the_bonded_atoms_when_clean_eV": -0.15, "largest_move_of_a_slab_atom_Å": 0.13, "wavenumbers_cm-1": "841i 65 101 119 146 211 328 409 457 557 644 851 886 937 990 1085 1108 1161 1288 1354 1360 1430 1433 1624 2763 2922 2973 2987 2997 3007", "structure_Å": "C1 0.00 0.00 1.70; H2 -0.13 -0.99 2.16; H3 1.08 0.29 1.69; C4 -0.90 1.05 2.21; H5 -0.42 2.02 2.37; H6 -1.80 1.81 1.17; C7 -1.90 0.66 3.28; H8 -2.65 1.46 3.44; H9 -1.39 0.47 4.23; H10 -2.45 -0.26 3.01; Mo(s) 0.88 -0.16 -0.63; Mo(s) -1.60 0.32 0.13"}}, "run_times": ["a search for a fragment's poses with the learned potential PET-MAD (94 atoms): 519 s on 16 vCPUs (Intel Xeon).", "a search for a step's saddles with the learned potential PET-MAD (94 atoms): 988 s on 16 vCPUs (Intel Xeon).", "rev-vdW-DF2 search for a saddle and its ends in our DFT code, with the learned potential PET-MAD choosing the steps, 2 runs (94 atoms): 787 to 2,246 s each on 16 vCPUs (AMD EPYC, Intel Xeon).", "rev-vdW-DF2 relaxation of a slab in our DFT code (84 atoms): 71 s on 16 vCPUs (Intel Xeon).", "rev-vdW-DF2 single point on a slab in our DFT code, with a search for lower electronic states, 3 runs (84 to 94 atoms): 73 to 2,227 s each on 16 vCPUs (AMD EPYC, Intel Xeon).", "r²SCAN+rVV10 single point on a slab in our DFT code, with a search for lower electronic states, 2 runs (84 to 94 atoms): 220 to 355 s each on 16 vCPUs (AMD EPYC, Intel Xeon).", "optB88-vdW single point on a slab in our DFT code, with a search for lower electronic states, 2 runs (84 to 94 atoms): 70 to 265 s each on 16 vCPUs (AMD EPYC, Intel Xeon).", "RPBE single point on a slab in our DFT code, with a search for lower electronic states, 2 runs (84 to 94 atoms): 80 to 130 s each on 16 vCPUs (AMD EPYC, Intel Xeon).", "searches for saddles and their ends with a learned potential, and not DFT (94 atoms): 22 s on one shared H100.", "rev-vdW-DF2 force constants of an adsorbate by finite differences in our DFT code, 2 runs (94 atoms): 2,814 to 2,828 s each on 16 vCPUs (Intel Xeon)."]}